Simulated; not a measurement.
{"formula": "Ta2MnCoIr2Zn2", "space_group": "P-4m2", "property": "magnetic ground state among collinear orders", "method": {"name": "r²SCAN", "program": "dft", "known_error": "On metals of V to Ni other than oxides and halides in our tests, it told rightly whether a magnet has a net moment or is an antiferromagnet in 82 of 96, made strong magnets' net moments 14% too large on average, and gave moments to 13 of 22 that have no magnetic order. Its competing phases and elements may have used any of our builds. Put on one zero, their energies agreed within 0.13 meV per atom in nine of ten, but about one magnetic run in fifty ended in another state."}, "notes": ["The moments are spins alone, and a site's is that within a sphere whose radius is about 0.4 of its atom's shortest bond.", "A label such as Ir1 counts that element's sites, in the structure's order.", "The values with spin–orbit coupling rest on a further run, with no atom moved and the spins started along c. All the others leave it out.", "Moments that are too large can reverse the polarisation's sign, as they do in iron.", "r²SCAN puts the magnetic metals Cr, Fe and Co too low in energy beside many of their compounds, so one that has been made can seem unstable, most of all where that element is among its competing phases.", "In our tests r²SCAN made most magnetic metals' net moments too large, a few by over half. A weak moment can be several times too large, and even a large one may not be real."], "caution": "Some of these results are doubtful; see the notes after them.", "values": {"magnetic_order": "ferrimagnetic", "kind_of_order_is_decided_in_this_method": true, "net_moment_μB_per_formula_unit": 1.68, "magnetisation_T": 0.17, "site_moments_μB": {"Ta": -0.12, "Mn": 3.5, "Co": -1.68, "Ir1": 0.16, "Ir2": -0.03}, "spin_polarisation_at_fermi_level_percent": -20, "with_spin_orbit": {"sizes_of_spin_moments_μB": {"Mn": 3.52, "Co": 1.68, "Ir": {"from": 0.02, "to": 0.15}}, "net_spin_moment_μB_per_formula_unit": 1.74}, "without_it_on_the_same_k_points": {"sizes_of_spin_moments_μB": {"Mn": 3.52, "Co": 1.68, "Ir": {"from": 0.02, "to": 0.16}}, "net_spin_moment_μB_per_formula_unit": 1.74}, "list_of_orders": [{"order": "the ground state's order (spins opposed in none of the Mn–Mn pairs at 4.33 Å, none of the Co–Co pairs at 4.33 Å and all of the Co–Mn pairs at 4.36 Å)", "energy_meV_per_magnetic_atom": -175}, {"order": "spins opposed in all of the Mn–Mn pairs at 4.33 Å, all of the Co–Co pairs at 4.33 Å and half of the Co–Mn pairs at 4.36 Å", "energy_meV_per_magnetic_atom": -110}, {"order": "spins opposed in all of the Mn–Mn pairs at 4.33 Å, none of the Co–Co pairs at 4.33 Å and half of the Co–Mn pairs at 4.36 Å", "energy_meV_per_magnetic_atom": -84}, {"order": "parallel spins", "energy_meV_per_magnetic_atom": 0}]}, "structure": {"cell": {"a": 4.326, "c": 6.177}, "sites": [["Ta", "2g", 0, 0.5, 0.2577], ["Mn", "1a", 0, 0, 0], ["Co", "1c", 0.5, 0.5, 0.5], ["Ir", "1b", 0.5, 0.5, 0], ["Ir", "1d", 0, 0, 0.5], ["Zn", "2g", 0, 0.5, 0.7458]], "relaxed_in": "r²SCAN", "starting_structure": "a calculated one from the Open Quantum Materials Database"}, "ground_state": {"method": "r²SCAN", "program": "dft", "energy_above_hull_meV_per_atom": 27}, "notes_on_the_results": {"notes": ["By their coarse meshes of k-points, the list's energies can be several meV off.", "The polarisation is averaged over about 0.1 eV, and is negative since it favours the minority spin.", "Spins are parallel out to 4.33 Å, and opposed in all of the Co–Mn pairs at 4.35 Å and in none of the Co–Co pairs at 6.12 Å.", "This is the lowest state found from eight collinear starts. The list's distances and energies, per Mn or Co atom, are from rougher runs with fewer k-points, on the structure relaxed from parallel spins. With the two compared states relaxed and with the full k-points, this state lies 176 meV per Mn or Co atom below parallel spins. The list leaves out further states, from −67 up."]}}